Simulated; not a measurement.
{"formula": "ZnGa3As4", "space_group": "I-42m", "property": "electric field gradients and quadrupole couplings", "method": {"name": "r²SCAN", "program": "dft", "known_error": "In our tests on 74 crystals, 83 quadrupole couplings of various elements lay typically 10% from the measured ones, and within 25% four times in five, though small ones can be far off."}, "notes": ["The gradients are for atoms at rest. Vzz is the tensor's principal value of largest size. A coupling is the size of eQVzz/h, for the isotope's tabulated quadrupole moment Q (Stone, IAEA, INDC(NDS)-0833, 2021). A site's number counts its element's sites in the structure's order."], "caution": "Some of these results are doubtful; see the notes after them.", "structure": {"cell": {"a": 5.651, "c": 11.31}, "sites": [["Zn", "2a", 0, 0, 0], ["Ga", "2b", 0, 0, 0.5], ["Ga", "4d", 0, 0.5, 0.25], ["As", "8i", 0.249, 0.249, 0.1242]], "relaxed_in": "r²SCAN", "starting_structure": "a calculated one from the Alexandria database"}, "values": {"sites": {"Zn": {"Vzz_1e21_V_per_m2": -0.15, "asymmetry": 0.0, "isotope": "67Zn", "quadrupole_coupling_size_MHz": 0.431, "highest_NQR_line_MHz": 0.129}, "Ga1": {"Vzz_1e21_V_per_m2": -0.61, "asymmetry": 0.0, "isotope": "69Ga", "quadrupole_coupling_size_MHz": 2.51, "highest_NQR_line_MHz": 1.25}, "Ga2": {"Vzz_1e21_V_per_m2": 0.32, "asymmetry": 0.0, "isotope": "69Ga", "quadrupole_coupling_size_MHz": 1.34, "highest_NQR_line_MHz": 0.67}, "As": {"Vzz_1e21_V_per_m2": -5.33, "asymmetry": 0.07, "Vzz_axis": "towards a neighbouring Zn", "isotope": "75As", "quadrupole_coupling_size_MHz": 40.1, "highest_NQR_line_MHz": 20.1}}}, "ground_state": {"method": "r²SCAN", "program": "dft", "energy_above_hull_meV_per_atom": 51, "magnetic_order": "none"}, "notes_on_the_results": {"notes": ["Among the atoms of As, Vzz lies along 4 different directions.", "By Löwdin's projections, As's p orbital along the axis of Vzz holds 1.40 electrons, and the two across it 1.18 each on average. These counts move charge from anions to cations, so they compare only between sites with like neighbours, and to about 0.03 electron. In our tests such counts followed large changes of a gradient, but not always those of about 10%.", "At Zn, Ga1 and Ga2, a coarser mesh of k-points may change the gradient by up to a quarter, or by 0.04 × 10²¹ V/m² where it is small."]}, "run_times": {"this_property": ["r²SCAN single point with electric field gradients (8 atoms, 2,304 k-points): 23 s on 16 vCPUs (AMD EPYC).", "r²SCAN single point with electric field gradients (8 atoms, 1,024 k-points): 32 s on 4 vCPUs (AMD EPYC).", "r²SCAN single point (8 atoms, 600 k-points): 26 s on 4 vCPUs (AMD EPYC).", "Together these used 10 vCPU-minutes."]}}